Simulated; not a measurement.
{"formula": "HfNb2Al2", "space_group": "P4/mbm", "property": "relaxed structure and formation energy", "method": {"name": "r²SCAN", "program": "dft", "known_error": "On alloys and other crystals with few anions or none in our tests, it missed measured formation enthalpies by 0.05 eV per atom and volumes by 1.5% on average. Its competing phases and elements may have used any of our builds. Put on one zero, their energies agreed within 0.13 meV per atom in nine of ten, but about one magnetic run in fifty ended in another state."}, "notes": ["A learned potential took the relaxation's first steps, and DFT finished it. No distortion of lower symmetry was looked for, except any that an order of spins or orbitals brings, so the crystal may be unstable against one.", "The values with spin–orbit coupling rest on a further run, with no atom moved. All the others leave it out.", "The hull is built from a list of measured and predicted phases of these elements, in the same method. Most of those were relaxed by a learned potential and then loosely by DFT, which in a few left the potential's cell as it was.", "In our tests the cohesive energies of 22 transition metals missed by 0.4 eV per atom on average, and a compound carries its elements' errors in proportion.", "The states at the Fermi level are averaged over about 0.1 eV.", "The formation energy is relative to hcp Hf, bcc Nb and fcc Al.", "Our list of phases has no other structure of this formula, so none was compared."], "structure": {"cell": {"a": 7.196, "c": 3.444}, "sites": [["Hf", "2a", 0, 0, 0], ["Nb", "4h", 0.1739, 0.6739, 0.5], ["Al", "4g", 0.3766, 0.8766, 0]], "relaxed_in": "r²SCAN", "before_relaxation": {"source": "a calculated one from the Alexandria database", "space_group": "P4/mbm", "cell": {"a": 7.209, "c": 3.462}, "sites": [["Hf", "2a", 0, 0, 0], ["Nb", "4h", 0.1742, 0.6742, 0.5], ["Al", "4g", 0.3766, 0.8766, 0]]}}, "values": {"formation_energy_eV_per_atom": -0.378, "energy_above_hull_meV_per_atom": 50, "cohesive_energy_eV_per_atom": 5.66, "band_gap_eV": 0.0, "states_at_fermi_level_per_eV_per_atom": 0.56, "unenhanced_sommerfeld_coefficient_mJ_per_K2_per_mol_of_atoms": 1.32, "density_g_per_cm3": 7.79, "volume_Å3_per_atom": 17.84, "magnetic_order": "none", "formation_energy_with_spin_orbit_eV_per_atom": -0.381, "band_gap_with_spin_orbit_eV": 0.0, "states_at_fermi_level_with_spin_orbit_per_eV_per_atom": 0.56, "dimensions_of_bonding": 3, "is_polar": false, "nearest_neighbours_Å": {"Al–Al": 2.51, "Nb–Al": 2.69, "Hf–Al": 2.85}, "neighbours": {"Hf": "4 Al at 2.85 Å, 8 Nb at 3.17 Å and 2 Hf at 3.44 Å", "Nb": "6 Al (2 at 2.69 and 4 at 2.77 Å), 4 Hf at 3.17 Å and 3 Nb (2 at 3.44 and 1 at 3.54 Å)", "Al": "1 Al at 2.51 Å, 6 Nb (2 at 2.69 and 4 at 2.77 Å) and 2 Hf at 2.85 Å"}, "lowest_mixture_of_other_formulas": [{"formula": "Hf2Nb2Al3", "space_group": "P6/mmm", "share_of_atoms": 0.7, "formation_energy_eV_per_atom": -0.462, "structure_is_by_analogy": true}, {"formula": "Nb2Al", "space_group": "P4_2/mnm", "share_of_atoms": 0.3, "formation_energy_eV_per_atom": -0.349, "structure_is_from": "the Materials Project"}], "energy_above_that_mixture_meV_per_atom": 50}, "notes_on_the_results": {"notes": ["The relaxed crystal is itself among the listed phases, one from Alexandria.", "No lower state came from starting with parallel or opposed spins."]}, "run_times": {"relaxation_and_ground_state": ["The learned potential PET-MAD, first guess at the structure, which DFT may not use (10 atoms): 10 s on 4 vCPUs (Intel Xeon).", "r²SCAN single point, 11 runs: from 7 s (10 atoms, 192 k-points, light settings) to 51 s (20 atoms, 96 k-points, spin-polarised, light settings) on 4 vCPUs, summing to 3.8 min.", "r²SCAN single point (20 atoms, 96 k-points, spin-polarised, light settings): 13 s on 16 vCPUs (AMD EPYC).", "r²SCAN relaxation (10 atoms, 216 k-points, 5 steps): 15 s on 4 vCPUs (AMD EPYC).", "r²SCAN single point with band energies (10 atoms, 252 k-points, bands at 148 k-points): 9 s on 16 vCPUs (AMD EPYC).", "r²SCAN single point with density of states (10 atoms, 108 k-points, 864-point k-mesh for the density of states): 15 s on 4 vCPUs (AMD EPYC).", "r²SCAN+SOC single point with density of states (10 atoms, 108 k-points, 864-point k-mesh for the density of states): 15 s on 16 vCPUs (AMD EPYC).", "Together these used 28 vCPU-minutes."]}}